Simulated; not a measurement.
{"series": "Knocking Ti, kicked with any ligands of its own, off bare TiN(100), along the normal, after a modification (added Cl)", "what_changes": "the coverage, and with it the site", "about": "These values are gathered from the members' own records, and the series may have further members that aren't given here. A pair of members is compared in the methods that have both. The methods disagree on it if two put it in opposite orders, each by more than any stated margin, and it's otherwise too close to tell if one is within that margin. Signs are counted likewise. A percentage is null where the mean size is within the margin. Agreement between methods doesn't show that they're right.", "quantities": [{"quantity": "the least kick that takes it off, in eV", "methods_and_checks": ["Molecular dynamics in r²SCAN in VASP, on few k-points, with each threshold found to within 3%. Where surfaces are compared, each has one site, chosen for its few bonds to the host, and beside a foreign atom if any is. It needn't be the easiest site. A group's atoms all get the same velocity, and the threshold for a recoil of just one of them could be quite different. A sample was searched again in other functionals. Three thresholds in r²SCAN were checked against electron-beam damage. A threshold's largest part is the energy to free an atom, which was checked by 24 elements' cohesive energies, without zero-point or spin–orbit terms. In r²SCAN those are a mean of 0.36 eV (6%) off, and the differences between elements 0.51 eV (25%), of which 94% have the right sign. The three thresholds meet the marks that were set beforehand, and those differences miss theirs, of 20%. Neither check has a surface of this sort, so it's unchecked."], "members": [{"member": "none: Ti from atom 48, with 5 bonds to N", "r²SCAN": 9.03}, {"member": "1 in the cell, or 1.4 per nm²: TiCl from atom 48, with 5 bonds to N", "r²SCAN": 8.51}, {"member": "2 in the cell, or 2.8 per nm²: TiCl from atom 42, with 5 bonds to N", "note": "Its own record lists doubts.", "r²SCAN": 8.35}, {"member": "4 in the cell, or 5.6 per nm²: TiCl from atom 48, with 5 bonds to N", "r²SCAN": 8.23}, {"member": "6 in the cell, or 8.4 per nm²: TiCl from atom 48, with 5 bonds to N", "r²SCAN": 10.4}, {"member": "8 in the cell, or 11.2 per nm²: TiCl from atom 40, with 5 bonds to Cl and N", "r²SCAN": 8.9}, {"member": "12 in the cell, or 16.8 per nm²: TiCl₃ from atom 55, with 3 bonds to Cl", "note": "Its own record lists doubts.", "r²SCAN": 2.53}]}, {"quantity": "the frozen removal energy, in eV", "methods_and_checks": ["In VASP, on few k-points. The energy to take the kicked atoms far away with every atom frozen, theirs and the slab's, as single points on the r²SCAN structure. The slab and the free atoms are each neutral, and each the lowest that a few starting spins led to. The other methods start from r²SCAN's electronic states, and only rVV10 has long-range dispersion. Nothing relaxes, so it's more than a desorption energy. It can't be measured."], "members": [{"member": "none: Ti from atom 48, with 5 bonds to N", "r²SCAN": 9.31, "r²SCAN+rVV10": 9.62, "PBEsol": 10.83, "RPBE": 8.89}, {"member": "1 in the cell, or 1.4 per nm²: TiCl from atom 48, with 5 bonds to N", "r²SCAN": 8.26, "r²SCAN+rVV10": 8.66, "PBEsol": 9.4, "RPBE": 7.53}, {"member": "2 in the cell, or 2.8 per nm²: TiCl from atom 42, with 5 bonds to N", "note": "Its own record lists doubts.", "r²SCAN": 8.09, "r²SCAN+rVV10": 8.54, "PBEsol": 9.25, "RPBE": 7.4}, {"member": "4 in the cell, or 5.6 per nm²: TiCl from atom 48, with 5 bonds to N", "r²SCAN": 8.04, "r²SCAN+rVV10": 8.49, "PBEsol": 9.08, "RPBE": 7.19}, {"member": "6 in the cell, or 8.4 per nm²: TiCl from atom 48, with 5 bonds to N", "r²SCAN": 7.9, "r²SCAN+rVV10": 8.42, "PBEsol": 8.99, "RPBE": 6.81}, {"member": "8 in the cell, or 11.2 per nm²: TiCl from atom 40, with 5 bonds to Cl and N", "r²SCAN": 8.3, "r²SCAN+rVV10": 8.64, "PBEsol": 9.21, "RPBE": 7.45}, {"member": "12 in the cell, or 16.8 per nm²: TiCl₃ from atom 55, with 3 bonds to Cl", "note": "Its own record lists doubts.", "r²SCAN": 2.85, "r²SCAN+rVV10": 3.38, "PBEsol": 3.08, "RPBE": 1.72}], "agreement": {"margin": 0.1, "all methods": {"on_each_member's_sign": {"agree": 7, "disagree": 0}, "on_each_pair's_order": {"agree": 17, "disagree": 0, "too_close_to_tell": 4}}, "r²SCAN+rVV10 against r²SCAN": {"on_each_member's_sign": {"agree": 7, "disagree": 0}, "on_each_pair's_order": {"agree": 17, "disagree": 0, "too_close_to_tell": 4}, "mean_difference": 0.429, "mean_absolute_difference_as_percent_of_the_mean_size": 5.7, "mean_absolute_difference_in_changes_between_members_as_percent_of_their_mean_size": 5.2}, "PBEsol against r²SCAN": {"on_each_member's_sign": {"agree": 7, "disagree": 0}, "on_each_pair's_order": {"agree": 17, "disagree": 0, "too_close_to_tell": 4}, "mean_difference": 1.01, "mean_absolute_difference_as_percent_of_the_mean_size": 13.4, "mean_absolute_difference_in_changes_between_members_as_percent_of_their_mean_size": 21.9}, "RPBE against r²SCAN": {"on_each_member's_sign": {"agree": 7, "disagree": 0}, "on_each_pair's_order": {"agree": 18, "disagree": 0, "too_close_to_tell": 3}, "mean_difference": -0.823, "mean_absolute_difference_as_percent_of_the_mean_size": 10.9, "mean_absolute_difference_in_changes_between_members_as_percent_of_their_mean_size": 15.0}}}]}